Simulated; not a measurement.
{"material": "amorphous SiO₂/largely crystalline HfO₂ with an oxide layer of 50% Yb and 50% Zr, at 3.6×10¹⁴ cations/cm²", "family": "thinner and thicker dipole layers between amorphous silica and largely crystalline hafnia", "design": {"dopant": "Zr", "codopant": "Yb", "share": 50, "cations": 4}, "added_cations_1e14_per_cm2": {"Yb": 1.81, "Zr": 1.81}, "method": "Learned potentials made this structure. NEP89 quenched the two films, and PET-MAD relaxed them, and then, with every mass set to 25 u, melted the middle of the stack at 5000 K, held it at 3200 K for 4.5 ps, cooled it to 1400 K in 9 ps and then to 100 K, and relaxed it. r²SCAN in VASP at 420 eV (PAW, Γ point, dipole correction) then relaxed it for up to 12 steps, towards 0.12 eV/Å. Atoms tagged 0 stayed where the potentials put them, and those tagged 2 moved as one body. A threshold shift is the vacuum step of a blank, which is the same stack with a layer of HfO₂, less this stack's. The learned potential is poor for open 4f shells, so it melted Lu in place of Yb, and only the DFT relaxation tells the two apart. There Yb is trivalent, with its 4f electrons held in the core, so their levels are left out of the gap. Our DFT code has no PAW file of Eu, Gd or Yb with 4f in the core, so VASP calculated these cells. The undoped ones are our DFT code's. The blank's layer has as many cations as this one. What HSE06 adds to the blank is taken from a blank with eight. No cell was tested for whether bonds still join the silica to the hafnia.", "check_against_measurements": "At this dose the method failed its check. With La, Al and Y, mean shifts from the blank were 0.165 V off, where predicting no shift gives 0.166, though the three came out in the measured order. From the stack with no layer, which wasn't the check's zero, they were 0.05 V off. The measured values were interpolated or scaled from other doses, and the other elements and quantities are unchecked at this one. No measured shift was compared for Yb. No measured shift was compared for Zr.", "limits": "There is no silicon channel, gate metal or fixed charge, and the layer was put at the interface by hand. The potentials have no explicit long-range electrostatics. PET-MAD's energies favour large dipoles more than r²SCAN's do, so it probably exaggerates differences between layers. The slab's free faces can set its gap. The melt's height is fixed by an assumed volume for each oxide, which the added thickness mostly repeats.", "note": "This is one small glass. Its step scatters from glass to glass by 0.6 to 1.2 V, depending on the layer, so only the mean of many is a prediction. A state's shares are of its weight inside VASP's PAW spheres, and another division would give other shares.", "zero_of_the_shifts": "The blank only adds HfO₂ to HfO₂, which should shift nothing, yet its vacuum step lies 0.21 ± 0.05 V from that of the stack with no layer, for an unknown cause. So the zero of these shifts is unsure by about that much, and those from the blank were mostly more negative than the measured ones. This layer's mean shift is negative from the blank and positive from the stack with no layer, so the calculation doesn't show which way it moves a threshold.", "threshold_shift_of_all_cells_V": {"mean": -0.121, "standard_error": 0.069, "cells": 128, "mean_from_the_stack_with_no_layer": 0.092}, "r2SCAN": {"vacuum_step_hafnia_less_silica_eV": -0.237, "slab_gap_eV": 4.085, "highest_filled_state_shares": {"O": 0.93, "Si": 0.0, "Hf": 0.07, "Zr": 0.0, "Yb": 0.0}, "lowest_empty_state_shares": {"O": 0.27, "Si": 0.11, "Hf": 0.13, "Zr": 0.43, "Yb": 0.05}, "threshold_shift_V": -0.992, "largest_force_left_eV_per_angstrom": 0.064, "dopants": {"Yb": {"effective_coordination_number": 4.83, "oxygen_bond_angstrom": 2.2, "share_of_its_oxygens_on_Si": 0.5, "share_of_its_oxygens_on_Hf": 0.5}, "Zr": {"effective_coordination_number": 4.57, "oxygen_bond_angstrom": 2.06, "share_of_its_oxygens_on_Si": 0.56, "share_of_its_oxygens_on_Hf": 0.56}}, "Si_O_Si_bridges": 42, "oxygens_on_one_Si": 12, "O_O_bonds": 0}, "structure_from_the_learned_potentials": {"cell_angstrom": [10.5, 10.5, 28.0], "elements": "O Si Si O O O Si O O O O Si O Si Si O Si Si O O O Si Si O O O O O O O O O Si O O O Si Si O O O Si O O O O Si O Si O Si O O O O Si O O Si Si O O Si Si O O Si O Si O O O Hf O O Hf O O Hf O O O Hf Hf Hf O O Hf O O Hf O O Hf O O O Hf O O O O O O Hf Hf O O O O O O O O O O O Hf Hf O O O O O O Hf Hf O O Hf O O Hf Hf Hf O O O O Hf O Hf Hf Hf Zr O Zr O O Yb O O O Yb O", "tags": "11011110011110101111101110110111100101000000001100000110011111001001000012212211222112212211122211111112211121121222122111212212221122222111122111111111111", "positions_angstrom": [[3.236, 1.993, 13.965], [1.618, 8.228, 9.658], [0.545, 3.571, 9.019], [0.6, 2.413, 13.933], [0.202, 4.601, 10.181], [10.148, 0.505, 16.05], [4.818, 2.271, 13.608], [4.433, 6.752, 5.432], [5.133, 9.379, 5.928], [8.651, 9.442, 10.947], [4.827, 5.474, 9.643], [10.125, 6.031, 10.794], [9.322, 10.193, 13.566], [8.955, 9.348, 7.069], [5.401, 9.892, 12.31], [5.259, 4.156, 5.488], [1.599, 5.344, 15.247], [8.463, 9.206, 12.55], [1.906, 1.29, 11.86], [5.552, 2.016, 10.331], [7.8, 2.699, 12.105], [8.358, 6.497, 8.322], [1.219, 0.901, 10.448], [5.254, 3.308, 12.449], [1.444, 10.416, 14.103], [4.256, 7.725, 7.87], [8.84, 6.434, 9.864], [9.89, 5.468, 12.294], [6.817, 6.023, 8.246], [5.409, 0.787, 13.237], [8.91, 7.738, 12.912], [6.853, 9.371, 12.906], [5.948, 0.626, 9.6], [9.848, 2.943, 8.045], [9.446, 10.3, 8.283], [1.713, 9.814, 10.241], [4.066, 5.213, 5.866], [1.781, 1.442, 13.452], [5.896, 3.523, 7.898], [5.955, 1.586, 5.973], [10.474, 4.151, 5.755], [6.244, 3.152, 6.352], [1.408, 8.662, 8.106], [2.59, 8.597, 5.865], [10.284, 9.016, 6.143], [8.441, 7.936, 7.642], [6.418, 3.033, 11.308], [10.097, 0.946, 10.556], [6.064, 0.06, 6.586], [7.864, 3.404, 6.166], [1.165, 8.214, 6.573], [2.559, 4.74, 5.418], [1.379, 4.453, 7.922], [7.548, 0.802, 9.556], [1.438, 2.244, 9.503], [1.242, 4.994, 6.37], [0.971, 6.608, 6.401], [2.736, 7.012, 9.632], [10.419, 10.026, 14.785], [8.951, 0.084, 9.819], [5.456, 10.013, 10.696], [6.894, 4.202, 10.283], [9.262, 3.897, 6.83], [3.867, 6.323, 8.659], [0.162, 8.449, 15.194], [5.434, 0.229, 8.086], [4.122, 8.143, 6.271], [0.53, 7.411, 10.592], [6.134, 4.733, 8.96], [9.126, 5.378, 7.472], [7.634, 10.082, 6.429], [3.843, 5.244, 7.465], [3.751, 2.528, 16.628], [5.538, 7.752, 20.765], [5.537, 10.476, 20.571], [0.219, 2.716, 16.155], [9.038, 7.752, 20.763], [7.29, 5.266, 22.526], [0.164, 7.745, 17.335], [7.334, 3.705, 19.348], [9.04, 10.475, 20.572], [0.287, 2.825, 22.576], [9.038, 3.973, 22.153], [8.83, 4.58, 18.493], [7.247, 2.651, 16.18], [3.787, 5.266, 22.526], [9.036, 2.501, 20.763], [4.057, 7.937, 17.575], [3.787, 8.074, 22.578], [7.287, 2.824, 22.582], [8.964, 0.43, 18.058], [0.273, 0.856, 18.888], [2.224, 3.902, 15.735], [9.039, 9.222, 22.155], [0.288, 8.074, 22.578], [0.289, 0.017, 22.529], [6.024, 9.0, 17.469], [1.996, 5.148, 18.442], [5.37, 2.798, 15.042], [1.793, 8.922, 17.502], [7.526, 6.277, 18.945], [1.687, 6.274, 16.655], [9.002, 8.886, 17.786], [0.287, 5.267, 22.526], [2.038, 3.972, 22.153], [7.342, 7.42, 17.286], [3.693, 4.106, 18.013], [7.895, 5.002, 13.983], [7.288, 0.015, 22.528], [3.719, 1.474, 18.865], [7.239, 0.619, 16.406], [9.04, 5.226, 20.569], [5.646, 2.638, 17.594], [2.039, 10.475, 20.571], [5.538, 5.226, 20.57], [5.538, 2.501, 20.766], [7.293, 0.9, 18.992], [5.538, 3.973, 22.153], [7.287, 6.637, 21.053], [2.237, 6.278, 14.122], [7.342, 4.551, 16.979], [0.352, 6.516, 18.919], [2.038, 2.501, 20.764], [4.487, 0.583, 16.439], [3.788, 2.825, 22.579], [3.788, 1.386, 21.054], [5.783, 4.611, 18.464], [7.288, 8.074, 22.58], [2.037, 5.226, 20.57], [2.038, 9.222, 22.154], [0.371, 4.01, 17.862], [3.922, 9.518, 18.734], [0.287, 6.636, 21.052], [5.539, 9.223, 22.155], [0.286, 1.386, 21.053], [2.037, 7.753, 20.762], [3.788, 0.016, 22.53], [8.859, 2.741, 14.964], [1.907, 1.636, 16.872], [2.155, 0.185, 18.414], [7.357, 7.83, 15.293], [7.287, 1.387, 21.055], [3.787, 6.637, 21.052], [5.452, 0.421, 18.288], [9.168, 3.705, 13.226], [5.505, 6.444, 17.373], [8.888, 6.577, 14.526], [4.067, 8.412, 15.618], [8.991, 2.493, 17.445], [2.664, 8.318, 14.142], [4.202, 9.016, 12.874], [3.41, 6.589, 18.924], [0.025, 4.914, 14.946], [5.93, 9.668, 15.337], [9.158, 6.48, 16.677]]}, "structure_after_r2SCAN": {"cell_angstrom": [10.5, 10.5, 28.0], "elements": "O Si Si O O O Si O O O O Si O Si Si O Si Si O O O Si Si O O O O O O O O O Si O O O Si Si O O O Si O O O O Si O Si O Si O O O O Si O O Si Si O O Si Si O O Si O Si O O O Hf O O Hf O O Hf O O O Hf Hf Hf O O Hf O O Hf O O Hf O O O Hf O O O O O O Hf Hf O O O O O O O O O O O Hf Hf O O O O O O Hf Hf O O Hf O O Hf Hf Hf O O O O Hf O Hf Hf Hf Zr O Zr O O Yb O O O Yb O", "tags": "11011110011110101111101110110111100101000000001100000110011111001001000012212211222112212211122211111112211121121222122111212212221122222111122111111111111", "positions_angstrom": [[3.086, 2.091, 13.898], [1.614, 8.232, 9.655], [0.545, 3.571, 9.019], [0.448, 2.458, 13.794], [0.187, 4.597, 10.184], [9.943, 0.542, 15.891], [4.661, 2.34, 13.491], [4.433, 6.752, 5.432], [5.133, 9.379, 5.928], [8.465, 9.514, 10.844], [4.823, 5.468, 9.638], [10.115, 6.043, 10.792], [9.162, 10.237, 13.409], [8.955, 9.348, 7.069], [5.236, 9.94, 12.192], [5.259, 4.156, 5.488], [1.424, 5.386, 15.047], [8.275, 9.247, 12.439], [1.884, 1.314, 11.8], [5.468, 2.061, 10.266], [7.674, 2.614, 12.065], [8.358, 6.497, 8.322], [1.196, 0.896, 10.406], [5.116, 3.373, 12.334], [1.282, 10.469, 13.986], [4.256, 7.725, 7.87], [8.845, 6.443, 9.851], [9.837, 5.518, 12.285], [6.817, 6.023, 8.246], [5.198, 0.841, 13.097], [8.702, 7.758, 12.724], [6.677, 9.445, 12.835], [5.939, 0.694, 9.558], [9.848, 2.943, 8.045], [9.446, 10.3, 8.283], [1.706, 9.817, 10.218], [4.066, 5.213, 5.866], [1.654, 1.494, 13.375], [5.896, 3.523, 7.898], [5.955, 1.586, 5.973], [10.474, 4.151, 5.755], [6.244, 3.152, 6.352], [1.408, 8.662, 8.106], [2.59, 8.597, 5.865], [10.284, 9.016, 6.143], [8.441, 7.936, 7.642], [6.332, 3.049, 11.272], [10.074, 0.943, 10.54], [6.064, 0.06, 6.586], [7.864, 3.404, 6.166], [1.165, 8.214, 6.573], [2.559, 4.74, 5.418], [1.379, 4.453, 7.922], [7.534, 0.947, 9.46], [1.427, 2.23, 9.456], [1.242, 4.994, 6.37], [0.971, 6.608, 6.401], [2.727, 7.008, 9.621], [10.244, 10.073, 14.632], [8.893, 0.157, 9.776], [5.431, 10.052, 10.599], [6.898, 4.204, 10.273], [9.262, 3.897, 6.83], [3.867, 6.323, 8.659], [-0.026, 8.481, 14.981], [5.434, 0.229, 8.086], [4.122, 8.143, 6.271], [0.526, 7.421, 10.588], [6.134, 4.733, 8.96], [9.126, 5.378, 7.472], [7.634, 10.082, 6.429], [3.843, 5.244, 7.465], [3.564, 2.587, 16.458], [5.336, 7.866, 20.484], [5.335, 10.589, 20.29], [0.029, 2.783, 16.029], [8.836, 7.865, 20.482], [7.088, 5.379, 22.245], [-0.038, 7.815, 17.103], [7.125, 3.789, 19.124], [8.838, 10.589, 20.291], [0.085, 2.938, 22.295], [8.836, 4.086, 21.872], [8.626, 4.644, 18.28], [7.066, 2.702, 16.034], [3.585, 5.38, 22.245], [8.834, 2.615, 20.482], [3.896, 8.015, 17.339], [3.585, 8.188, 22.297], [7.086, 2.938, 22.3], [8.775, 0.478, 17.868], [0.085, 0.958, 18.634], [2.078, 3.982, 15.577], [8.837, 9.335, 21.874], [0.086, 8.188, 22.296], [0.087, 0.13, 22.247], [5.83, 9.061, 17.249], [1.816, 5.242, 18.197], [5.241, 2.876, 14.896], [1.557, 9.014, 17.25], [7.318, 6.351, 18.697], [1.485, 6.36, 16.422], [8.8, 8.943, 17.553], [0.085, 5.38, 22.245], [1.837, 4.085, 21.872], [7.154, 7.488, 17.053], [3.514, 4.195, 17.808], [7.741, 4.991, 13.784], [7.086, 0.128, 22.247], [3.509, 1.557, 18.58], [7.051, 0.668, 16.198], [8.838, 5.339, 20.288], [5.465, 2.695, 17.402], [1.837, 10.588, 20.29], [5.337, 5.34, 20.289], [5.337, 2.615, 20.484], [7.092, 0.976, 18.743], [5.337, 4.086, 21.872], [7.086, 6.751, 20.771], [2.05, 6.301, 13.894], [7.15, 4.617, 16.764], [0.174, 6.608, 18.67], [1.837, 2.614, 20.482], [4.32, 0.654, 16.203], [3.586, 2.939, 22.298], [3.586, 1.499, 20.773], [5.588, 4.691, 18.232], [7.087, 8.187, 22.299], [1.835, 5.339, 20.289], [1.836, 9.335, 21.873], [0.186, 4.091, 17.666], [3.713, 9.605, 18.471], [0.085, 6.75, 20.771], [5.337, 9.336, 21.874], [0.085, 1.5, 20.772], [1.836, 7.866, 20.48], [3.586, 0.129, 22.248], [8.705, 2.778, 14.839], [1.72, 1.692, 16.629], [1.95, 0.249, 18.161], [7.16, 7.844, 15.074], [7.085, 1.5, 20.773], [3.586, 6.751, 20.771], [5.26, 0.49, 18.05], [9.07, 3.691, 13.118], [5.316, 6.521, 17.146], [8.7, 6.579, 14.332], [3.889, 8.473, 15.393], [8.798, 2.552, 17.284], [2.467, 8.343, 13.954], [4.003, 9.068, 12.674], [3.202, 6.691, 18.663], [-0.149, 4.912, 14.808], [5.754, 9.733, 15.141], [8.968, 6.532, 16.469]]}, "run_times": ["melt and quench of 2 cells with the learned potential PET-MAD, 64 runs (155 atoms): 2,494 to 3,785 s each on 4 vCPUs (AMD EPYC, Intel Xeon).", "r²SCAN relaxation in VASP, 128 runs (155 atoms): 905 to 5,719 s each on 16 vCPUs (AMD EPYC, Intel Xeon).", "HSE06 single point in VASP, 4 runs (155 atoms): 1,157 to 1,692 s each on 16 vCPUs (AMD EPYC, Intel Xeon)."]}